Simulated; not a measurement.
{"step": "Ni(tmeda)(CH3)Cl* → Ni(tmeda)Cl* + CH3*", "abbreviations": {"tmeda": "tetramethylethylenediamine, C6H16N2"}, "face": "Ni(111)", "about": "Part of a network of reactions for the thermal atomic layer deposition of Ni on itself. The slab was cut from the crystal at rev-vdW-DF2's lattice (a = 3.497 Å), and is 6.1 Å thick, with its lowest 50% of atoms held. It's a magnet in rev-vdW-DF2, with up to 0.7 μB on an atom, and the learned potentials that proposed its structures take no spin. In rev-vdW-DF2's tests of this slab with Cl, CO and an adatom, a finer k-mesh than the energies' moved an energy of adsorption by up to 0.01 eV (0.8%), a wider cell (where the site was the same) by 0.007 eV (0.4%), and more held layers by 0.01 eV (0.6%), where the percentages are of those energies' mean size. r²SCAN+rVV10 makes the clean slab a stronger magnet than rev-vdW-DF2 does (0.81 μB an atom against 0.65), and can stand apart on it: counted from CH₄ and H₂, it puts a C atom 0.48 eV higher, against at most 0.13 on the pure metals without spin.", "method": "Plane-wave PAW DFT in our DFT code. rev-vdW-DF2 made the structures and vibrations, from starts that learned potentials proposed, and r²SCAN+rVV10, optB88-vdW and RPBE are single points on those structures. optB88-vdW is close kin to rev-vdW-DF2, so their agreement shows little, and RPBE has no dispersion, so it binds large fragments too weakly. A star marks what is adsorbed. Each fragment is alone in its cell on a clean face, where a film that grows is crowded and rough. Energies are electronic, with no zero-point energy unless they say so. The slab is Ni100, with its lowest 50 atoms held, in a cell of 1.32 nm² by 25 Å, with a dipole correction. Its k-mesh is 2×2 shifted for structures and 2×2 shifted for energies, which are extrapolated from a Gaussian smearing of 0.2 eV. Each energy had a search for lower electronic states. rev-vdW-DF2's also tested for a magnet, and the other methods have spin only where it found one. Wavenumbers are with the slab held still, so by the reduced mass the stretch of a bond to one of its atoms is too low, by up to about half where that atom is much the lighter. Reactants and products are each at their lowest found, and apart, from runs that aren't among those timed here. Atoms count as bonded within 1.22 times the sum of their covalent radii plus 0.1 Å, and hollows of different stacking aren't told apart.", "search": "The learned potential PET-MAD began 18 scans and 40 guesses with the bonds half made, and refined the lowest, which it also tried at 24 other places. Another learned potential climbed from 32 copies of the lowest tops. A second search began from a low pose of Ni(tmeda)(CH3)Cl* that DFT had relaxed. DFT tried 2 of the lowest paths, and a lower one may exist. Moves between sites and conformers are taken to be faster than the step. One calculator jumped between all these structures, which is the likely cause of any warning on its trajectory's energy.", "known_errors": ["Against 15 barriers of small molecules on Ru, Rh, Ir and NiAl, derived from measurements (three are those of functionals that match molecular beams, one of them RPBE), the mean absolute error was 0.41 eV (46% of the mean size) in rev-vdW-DF2, 0.50 (55%) in r²SCAN+rVV10, 0.35 (39%) in optB88-vdW and 0.16 (18%) in RPBE. On average rev-vdW-DF2 put the 7 from the gas 0.56 eV (77%) too low, the 5 splittings on the surface 0.29 eV (31%) too low and the 3 recombinations 0.28 eV (22%) too high. In rev-vdW-DF2, 29 differences between them of over 0.2 eV (0.87 on average) were 58% off, and 86% had the right sign. So rev-vdW-DF2 missed our pass mark (0.2 eV and 25%, with differences under 50% off and 85% right in sign). RPBE met it. Trends between faces are barely tested. No measured case had a halogen, a precursor or a large ligand, or was on Mo or a silicide.", "In all 26 whole reactions that were checked against tabulated enthalpies (of metal halides, carbonyls and RuO₄), all four methods put the way from the gaseous precursor to the film too far uphill, by a mean 1.6 to 1.9 eV a molecule (47% to 57% of the mean size). Their spread doesn't show this error, and how it's shared among the steps is unknown.", "A random 162 steps were searched again on PET-MAD alone, about three times as hard and from another seed. In rev-vdW-DF2 its top was over 0.1 eV lower (about 14% of a typical barrier) in 24, and that much higher in 11. Only 10 of the lower ones were converged saddles that lead to the products, and those were at most 0.5 eV lower.", "As a test of the program alone, VASP made r²SCAN+rVV10 single points on the same structures for 1099 steps of smaller fragments without spin. Its barriers differed from our DFT code's by a mean 0.004 eV (0.6% of their mean size), and by at most 0.03."], "outcome": "The top is a saddle that was converged on DFT's forces, with a negative curvature along its mode. DFT relaxations from its two sides gave the structures before and after it. Those could stop at 0.05 eV/Å, so either may be a shelf and no true minimum. The saddle's mode hardly changes the reacting Ni–C distance, so it's mainly another motion, such as a turn, a slide or an approach to the slab.", "top_above_the_reactants_eV": {"rev-vdW-DF2": 0.67, "r²SCAN+rVV10": 0.83, "optB88-vdW": 0.65, "RPBE": 0.69, "range": "0.18 eV, 25% of their mean size (0.18 eV without RPBE)"}, "reaction_energy_eV": {"rev-vdW-DF2": -0.91, "r²SCAN+rVV10": -0.97, "optB88-vdW": -0.94, "RPBE": -0.95, "range": "0.06 eV, 6% of their mean size (0.06 eV without RPBE)", "signs": "agree"}, "rates": {"about": "By transition-state theory, at kT/h over the highest in free energy of the top and the two sides, with no tunnelling, diffusion or count of equivalent paths. Where two fragments meet, a constant is per site, and is to be multiplied by both coverages. The adsorbate's atoms vibrate harmonically on a rigid slab, with imaginary modes and those under 50 cm⁻¹ raised to that, which understates the entropy of what is loosely bound.", "°C": [200, 300, 400], "forward": {"rev-vdW-DF2_zero_point_change_to_the_top_eV": 0.0, "rev-vdW-DF2_prefactor_over_the_top_at_300_°C_per_s": "2.8e+12", "log10_rate_constant_per_s": {"rev-vdW-DF2": [5.2, 6.5, 7.4], "r²SCAN+rVV10": [3.6, 5.1, 6.2], "optB88-vdW": [5.5, 6.7, 7.6], "RPBE": [5.1, 6.4, 7.3], "range": [1.9, 1.6, 1.4], "range_without_RPBE": [1.9, 1.6, 1.4]}}, "backward": {"rev-vdW-DF2_zero_point_change_to_the_top_eV": 0.02, "rev-vdW-DF2_prefactor_over_the_top_at_300_°C_per_s": "1.3e+12", "log10_rate_constant_per_s": {"rev-vdW-DF2": [-5.0, -2.0, 0.1], "r²SCAN+rVV10": [-7.3, -3.9, -1.5], "optB88-vdW": [-5.0, -2.0, 0.1], "RPBE": [-5.5, -2.5, -0.3], "range": [2.3, 1.9, 1.6], "range_without_RPBE": [2.3, 1.9, 1.6]}}}, "in_rev-vdW-DF2": {"apart": {"Ni(tmeda)(CH3)Cl*": "Ni to 3 Ni; C to 1 Ni; H to 1 Ni; Cl to 3 Ni", "Ni(tmeda)Cl*": "Ni to 3 Ni; Cl to 1 Ni", "CH3*": "C to 3 Ni"}, "along_the_path": {"before": {"eV_against_the_top_on_the_structures_mesh": -0.15, "parting_Ni1–C2_Å": 1.91, "bonded": "Cl to 1 Ni"}, "top": {"eV_against_the_top_on_the_structures_mesh": 0.0, "parting_Ni1–C2_Å": 1.91, "bonded": "C to 1 Ni; H to 1 Ni; Cl to 2 Ni"}, "after": {"eV_against_the_top_on_the_structures_mesh": -1.72, "parting_Ni1–C2_Å": 4.56, "bonded": "Ni to 3 Ni; C to 3 Ni; Cl to 3 Ni"}}, "at_the_top": {"bonds_to_the_slab_Å": {"C2–Ni(s)": [2.21], "H4–Ni(s)": [1.75], "Cl30–Ni(s)": [2.31, 2.4]}, "own_bonds_Å": {"Ni1–C2": 1.91, "C2–H4": 1.17, "Ni1–N10": 2.1, "C6–N10": 1.48, "N10–C11": 1.48, "N10–C15": 1.48, "C15–C18": 1.51, "Ni1–N21": 2.09, "C18–N21": 1.5, "N21–C22": 1.48, "N21–C26": 1.48, "Ni1–Cl30": 2.32}, "bader_charge_e": 0.01, "bader_charges_e": {"Ni1": 0.61, "C2": -0.3, "C6": 0.29, "N10": -0.94, "C11": 0.28, "C15": 0.31, "C18": 0.29, "N21": -0.91, "C22": 0.27, "C26": 0.3, "Cl30": -0.51}, "work_function_eV": {"clean": 5.34, "with_it": 3.14}, "d_band_centre_of_the_bonded_atoms_when_clean_eV": -1.46, "moment_of_the_cell_μB": {"clean": 64.57, "with_it": 63.58}, "largest_move_of_a_slab_atom_Å": 0.15, "wavenumbers_cm-1": "35i 35 50 58 68 90 104 143 146 174 183 198 206 221 228 231 245 274 294 303 308 313 362 374 416 437 446 465 486 510 583 593 724 764 786 923 934 975 981 1000 1028 1052 1073 1076 1103 1141 1164 1164 1186 1211 1223 1260 1272 1284 1336 1365 1379 1383 1405 1406 1410 1414 1415 1422 1423 1434 1440 1444 1444 1455 1468 2120 2850 2860 2882 2886 2892 2913 2919 2939 2956 2968 2975 2995 2999 3007 3007 3012 3047 3066", "structure_Å": "Ni1 0.00 0.00 2.68; C2 -0.13 1.87 2.30; H3 0.49 2.22 3.15; H4 0.48 2.43 1.48; H5 -1.13 2.34 2.36; C6 1.19 -1.48 4.82; H7 2.21 -1.32 4.46; H8 1.19 -2.30 5.56; H9 0.84 -0.56 5.30; N10 0.34 -1.83 3.65; C11 0.99 -2.97 2.97; H12 1.96 -2.67 2.56; H13 0.34 -3.33 2.15; H14 1.14 -3.81 3.68; C15 -1.02 -2.26 4.06; H16 -1.55 -2.55 3.14; H17 -0.96 -3.14 4.72; C18 -1.71 -1.12 4.76; H19 -1.20 -0.89 5.71; H20 -2.75 -1.39 5.01; N21 -1.69 0.11 3.91; C22 -2.93 0.14 3.10; H23 -2.98 -0.77 2.47; H24 -2.92 1.01 2.43; H25 -3.82 0.19 3.75; C26 -1.71 1.29 4.82; H27 -2.56 1.20 5.52; H28 -0.77 1.34 5.38; H29 -1.83 2.21 4.24; Cl30 2.21 0.08 2.00; Ni(s) -0.02 1.42 0.14; Ni(s) 2.54 1.43 0.04; Ni(s) 1.26 -0.75 0.07"}}, "notes": ["Whatever has over nine atoms other than H is in a wider cell than the rest. Each energy is taken against its own cell's clean slab.", "Past the top further bonds part, to give Ni(tmeda)* + CH3* + Cl*, so the path doesn't end at the equation's products, and any backward rate follows only from detailed balance."], "run_times": ["a search for a fragment's poses with the learned potential PET-MAD (130 atoms): 2,534 s on 16 vCPUs (Intel Xeon).", "a search for a step's saddles with the learned potential PET-MAD, 2 runs (130 atoms): 1,835 to 3,183 s each on 16 vCPUs (AMD EPYC, Intel Xeon).", "rev-vdW-DF2 search for a saddle and its ends in our DFT code, with the learned potential PET-MAD choosing the steps, 2 runs (130 atoms): 1,381 to 30,767 s each on 16 vCPUs (AMD EPYC, Intel Xeon).", "rev-vdW-DF2 relaxation of a slab in our DFT code (100 atoms): 535 s on 16 vCPUs (Intel Xeon).", "rev-vdW-DF2 single point on a slab in our DFT code, with a search for lower electronic states, 3 runs (100 to 130 atoms): 339 to 625 s each on 16 vCPUs (AMD EPYC, Intel Xeon).", "r²SCAN+rVV10 single point on a slab in our DFT code, with a search for lower electronic states, 2 runs (100 to 130 atoms): 658 to 732 s each on 16 vCPUs (AMD EPYC, Intel Xeon).", "optB88-vdW single point on a slab in our DFT code, with a search for lower electronic states, 2 runs (100 to 130 atoms): 526 to 654 s each on 16 vCPUs (Intel Xeon).", "RPBE single point on a slab in our DFT code, with a search for lower electronic states, 2 runs (100 to 130 atoms): 370 to 389 s each on 16 vCPUs (AMD EPYC, Intel Xeon).", "searches for saddles and their ends with a learned potential, and not DFT (130 atoms): 35 s on one shared H100.", "rev-vdW-DF2 force constants of an adsorbate by finite differences in our DFT code, 5 runs (130 atoms): 2,069 to 7,356 s each on 16 vCPUs (AMD EPYC, Intel Xeon)."]}